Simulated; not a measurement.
{"series": "Ir(acac)2* → Ir(acac)* + acac* (acac is acetylacetonate, C5H7O2), on the clean faces of conductors", "what_changes": "the face", "about": "These values are gathered from the members' own records, and the series may have further members that aren't given here. A pair of members is compared in the methods that have both. The methods disagree on it if two put it in opposite orders, each by more than any stated margin, and it's otherwise too close to tell if one is within that margin. Signs are counted likewise. A percentage is null where the mean size is within the margin. Agreement between methods doesn't show that they're right.", "quantities": [{"quantity": "the reaction's energy, in eV", "methods_and_checks": ["Plane-wave PAW DFT. rev-vdW-DF2 made the structures and vibrations, from starts that learned potentials proposed, and r²SCAN+rVV10, optB88-vdW and RPBE are single points on those structures. optB88-vdW is close kin to rev-vdW-DF2, so their agreement shows little, and RPBE has no dispersion, so it binds large fragments too weakly. A star marks what is adsorbed. Each fragment is alone in its cell on a clean face, where a film that grows is crowded and rough. Energies are electronic, with no zero-point energy unless they say so. Against 9 binding energies of H, O and small molecules on Ru, Rh and Ir, derived from measurements, the mean absolute error was 0.33 eV (29% of the mean size) in rev-vdW-DF2, 0.49 (43%) in r²SCAN+rVV10, 0.33 (29%) in optB88-vdW and 0.29 (25%) in RPBE. In rev-vdW-DF2, all of them were too strong. RPBE's error is mostly that of NH₃ and two alkanes, which it binds too weakly or not at all. In rev-vdW-DF2, 7 differences between them of over 0.2 eV (0.61 on average) were 25% off, and 100% had the right sign. So rev-vdW-DF2 missed our pass mark (0.2 eV and 25%, with differences under 50% off and 85% right in sign). Trends between faces are barely tested. No measured case had a halogen, a precursor or a large ligand, or was on Mo or a compound. In all 26 whole reactions that were checked against tabulated enthalpies (of metal halides, carbonyls and RuO₄), all four methods put the way from the gaseous precursor to the film too far uphill, by a mean 1.6 to 1.9 eV a molecule (47% to 57% of the mean size). Their spread doesn't show this error, and how it's shared among the steps is unknown."], "members": [{"member": "Ir(100)", "rev-vdW-DF2": -0.37, "r²SCAN+rVV10": -0.44, "optB88-vdW": -0.29, "RPBE": -0.34}, {"member": "Ir(111)", "rev-vdW-DF2": -0.17, "r²SCAN+rVV10": -0.15, "optB88-vdW": 0.03, "RPBE": -0.38}, {"member": "Ir(211)", "rev-vdW-DF2": -0.45, "r²SCAN+rVV10": -0.45, "optB88-vdW": -0.4, "RPBE": -0.79}, {"member": "IrAl(110)", "rev-vdW-DF2": -0.31, "r²SCAN+rVV10": -0.41, "optB88-vdW": -0.25, "RPBE": -0.35}, {"member": "IrSi(011)", "rev-vdW-DF2": -0.49, "r²SCAN+rVV10": -0.57, "optB88-vdW": -0.28, "RPBE": -0.07}], "agreement": {"margin": 0.05, "all methods but RPBE": {"on_each_member's_sign": {"agree": 4, "disagree": 0, "too_close_to_tell": 1}, "on_each_pair's_order": {"agree": 4, "disagree": 1, "too_close_to_tell": 5}}, "all methods": {"on_each_member's_sign": {"agree": 4, "disagree": 0, "too_close_to_tell": 1}, "on_each_pair's_order": {"agree": 1, "disagree": 4, "too_close_to_tell": 5}}, "r²SCAN+rVV10 against rev-vdW-DF2": {"on_each_member's_sign": {"agree": 5, "disagree": 0}, "on_each_pair's_order": {"agree": 6, "disagree": 0, "too_close_to_tell": 4}, "mean_difference": -0.046, "mean_absolute_difference_as_percent_of_the_mean_size": 15.1, "mean_absolute_difference_in_changes_between_members_as_percent_of_their_mean_size": 41.0}, "optB88-vdW against rev-vdW-DF2": {"on_each_member's_sign": {"agree": 4, "disagree": 0, "too_close_to_tell": 1}, "on_each_pair's_order": {"agree": 6, "disagree": 0, "too_close_to_tell": 4}, "mean_difference": 0.12, "mean_absolute_difference_as_percent_of_the_mean_size": 33.5, "mean_absolute_difference_in_changes_between_members_as_percent_of_their_mean_size": 59.0}, "RPBE against rev-vdW-DF2": {"on_each_member's_sign": {"agree": 5, "disagree": 0}, "on_each_pair's_order": {"agree": 3, "disagree": 3, "too_close_to_tell": 4}, "mean_difference": -0.028, "mean_absolute_difference_as_percent_of_the_mean_size": 58.1, "mean_absolute_difference_in_changes_between_members_as_percent_of_their_mean_size": 225.6}}}, {"quantity": "the barrier, as the rise from the reactants to the highest of them, the top and the products, in eV", "methods_and_checks": ["Plane-wave PAW DFT. rev-vdW-DF2 made the structures and vibrations, from starts that learned potentials proposed, and r²SCAN+rVV10, optB88-vdW and RPBE are single points on those structures. optB88-vdW is close kin to rev-vdW-DF2, so their agreement shows little, and RPBE has no dispersion, so it binds large fragments too weakly. A star marks what is adsorbed. Each fragment is alone in its cell on a clean face, where a film that grows is crowded and rough. Energies are electronic, with no zero-point energy unless they say so. Against 15 barriers of small molecules on Ru, Rh, Ir and NiAl, derived from measurements (three are those of functionals that match molecular beams, one of them RPBE), the mean absolute error was 0.41 eV (46% of the mean size) in rev-vdW-DF2, 0.50 (55%) in r²SCAN+rVV10, 0.35 (39%) in optB88-vdW and 0.16 (18%) in RPBE. On average rev-vdW-DF2 put the 7 from the gas 0.56 eV (77%) too low, the 5 splittings on the surface 0.29 eV (31%) too low and the 3 recombinations 0.28 eV (22%) too high. In rev-vdW-DF2, 29 differences between them of over 0.2 eV (0.87 on average) were 58% off, and 86% had the right sign. So rev-vdW-DF2 missed our pass mark (0.2 eV and 25%, with differences under 50% off and 85% right in sign). RPBE met it. Trends between faces are barely tested. No measured case had a halogen, a precursor or a large ligand, or was on Mo or a silicide. In all 26 whole reactions that were checked against tabulated enthalpies (of metal halides, carbonyls and RuO₄), all four methods put the way from the gaseous precursor to the film too far uphill, by a mean 1.6 to 1.9 eV a molecule (47% to 57% of the mean size). Their spread doesn't show this error, and how it's shared among the steps is unknown."], "members": [{"member": "Ir(100)", "rev-vdW-DF2": 0.77, "r²SCAN+rVV10": 0.76, "optB88-vdW": 0.76, "RPBE": 0.78}, {"member": "Ir(111)", "note": "The saddle's mode hardly changes the reacting Ir–O distance, so it's mainly another motion, such as a turn, a slide or an approach to the slab. ", "rev-vdW-DF2": 0.94, "r²SCAN+rVV10": 1.04, "optB88-vdW": 0.96, "RPBE": 0.54}, {"member": "Ir(211)", "note": "The saddle's mode hardly changes the reacting Ir–O distance, so it's mainly another motion, such as a turn, a slide or an approach to the slab.", "rev-vdW-DF2": 0.56, "r²SCAN+rVV10": 0.6, "optB88-vdW": 0.45, "RPBE": 0.57}, {"member": "IrAl(110)", "note": "The reactants are still whole on both sides of this saddle, so it only changes how they're bound. ", "rev-vdW-DF2": 1.6, "r²SCAN+rVV10": 1.72, "optB88-vdW": 1.59, "RPBE": 1.39}, {"member": "IrSi(011)", "rev-vdW-DF2": 0.51, "r²SCAN+rVV10": 0.65, "optB88-vdW": 0.46, "RPBE": 0.36}], "agreement": {"margin": 0.05, "all methods but RPBE": {"on_each_member's_sign": {"agree": 5, "disagree": 0}, "on_each_pair's_order": {"agree": 9, "disagree": 0, "too_close_to_tell": 1}}, "all methods": {"on_each_member's_sign": {"agree": 5, "disagree": 0}, "on_each_pair's_order": {"agree": 7, "disagree": 1, "too_close_to_tell": 2}}, "r²SCAN+rVV10 against rev-vdW-DF2": {"on_each_member's_sign": {"agree": 5, "disagree": 0}, "on_each_pair's_order": {"agree": 9, "disagree": 0, "too_close_to_tell": 1}, "mean_difference": 0.078, "mean_absolute_difference_as_percent_of_the_mean_size": 9.4, "mean_absolute_difference_in_changes_between_members_as_percent_of_their_mean_size": 14.8}, "optB88-vdW against rev-vdW-DF2": {"on_each_member's_sign": {"agree": 5, "disagree": 0}, "on_each_pair's_order": {"agree": 9, "disagree": 0, "too_close_to_tell": 1}, "mean_difference": -0.032, "mean_absolute_difference_as_percent_of_the_mean_size": 4.6, "mean_absolute_difference_in_changes_between_members_as_percent_of_their_mean_size": 11.7}, "RPBE against rev-vdW-DF2": {"on_each_member's_sign": {"agree": 5, "disagree": 0}, "on_each_pair's_order": {"agree": 7, "disagree": 1, "too_close_to_tell": 2}, "mean_difference": -0.148, "mean_absolute_difference_as_percent_of_the_mean_size": 17.8, "mean_absolute_difference_in_changes_between_members_as_percent_of_their_mean_size": 40.6}}}]}